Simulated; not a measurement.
{"formula": "PuRuAsH2", "space_group": "Cmcm", "property": "Mössbauer parameters", "of": {"nucleus": "99Ru"}, "method": {"name": "r²SCAN", "program": "dft", "known_error": "In our tests its isomer shifts missed 11 measured ones by 0.06 mm/s on average, of a range of 1.9."}, "notes": ["The parameters are for atoms at rest. Velocities are for the γ ray of 89.4 keV. The coupling is eQVzz, for the excited level's tabulated quadrupole moment Q of +231 mb (Stone, IAEA, INDC(NDS)-0833, 2021).", "The hyperfine field rests on the calculated magnetic order, leaves out its orbital and dipolar parts, which can be as large, and isn't given as a value. In our tests on two oxides, with parallel spins, it was 0.9 and 2.9 times the measured one.", "The isomer shift is against Ru metal, from the density at the nucleus by a straight line that is fitted to the measured shifts of 11 sites. Four of those are complex ions, which we calculated in salts of our own choice. We haven't compared this nucleus's calculated couplings with measured ones.", "Spin–orbit coupling is left out, which can move the gradients at and beside Pu. In our tests it moved some heavy elements' by next to nothing, and Bi's in Bi₂Se₃ by over half.", "The gradients are those of the magnetic state, whose order, uneven filling of the orbitals or slight distortion can give a site a gradient or an asymmetry that the structure's symmetry forbids.", "Where the asymmetry is near 1, the signs and Vzz's axis say little.", "The remaining notes are on the crystal's structure and ground state.", "A partly filled 5f shell has several states in r²SCAN, and a calculation can end in one that is up to 0.1 eV per atom above the lowest, with another gap and another ranking of the magnetic orders. In our tests, r²SCAN's volumes for metals with moments on plutonium ran from 6% too small to 10% too large.", "The ground state's moments on plutonium are the spins alone, without the orbital moments that spin–orbit coupling brings. The real moments on plutonium, and their order, may be quite different, and in many such metals they vanish.", "DFT can miss strong correlation in the 5f bands of plutonium, so the real states at the Fermi level may be quite different.", "r²SCAN can give a metal moments that are too large, or that the real one lacks, and can choose the wrong order."], "values": {"sites": {"Ru": {"isomer_shift_mm_per_s": -0.53, "quadrupole_coupling_mm_per_s": 0.76, "Vzz_1e21_V_per_m2": 9.75, "asymmetry": 0.97, "contact_hyperfine_field_T": null}}}, "structure": {"cell": {"a": 3.977, "b": 10.528, "c": 5.939}, "sites": [["Pu", "4c", 0, 0.2923, 0.25], ["Ru", "4a", 0, 0, 0], ["As", "4c", 0, 0.5762, 0.25], ["H", "8f", 0, 0.1593, 0.5645]], "relaxed_in": "r²SCAN", "starting_structure": "a calculated one from the Alexandria database"}, "ground_state": {"method": "r²SCAN", "program": "dft", "energy_above_hull_meV_per_atom": 0, "magnetic_order": "ferromagnetic"}, "notes_on_the_results": {"notes": ["At Ru the asymmetry is so near 1 that the quadrupole coupling and Vzz have no sign.", "At Ru the calculation gives a contact hyperfine field of −9.7 T, counted as positive along the crystal's net spin moment.", "By Löwdin's projections, Ru's d orbitals hold 7.37 electrons, and dxy + dx²−y² − (dxz + dyz)/2 − dz² is +0.03, with z along the axis of Vzz. These counts move charge from anions to cations, so they compare only between sites with like neighbours, and to about 0.03 electron. A positive imbalance makes Vzz more positive, but uneven p orbitals, which aren't counted, often outweigh it."]}, "run_times": {"this_property": ["r²SCAN single point with electric field gradients, 2 runs (10 atoms, spin-polarised): 1.9 min (1,536 k-points) and 5.4 min (3,240 k-points) on 16 vCPUs (Intel Xeon).", "r²SCAN single point (10 atoms, 800 k-points, spin-polarised): 79 s on 16 vCPUs (Intel Xeon).", "Together these used 2.3 vCPU-hours."]}}